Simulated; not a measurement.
{"material": "amorphous C₈₆Si₁₄ at 2.152 g/cm³", "family": "covalent amorphous films", "design": {"base": "C", "second": "Si", "second_percent": 14, "third": null, "third_percent": 0, "fourth": null, "fourth_percent": 0, "packing": 70}, "nominal_atomic_percent": {"C": 86.0, "Si": 14.0}, "method": "One cell of this glass, which learned potentials quenched from the melt and DFT then relaxed. One cell's values scatter about the glass's. Springs hindered gas molecules from forming while it was hot, and where there is Si they also hinder any O from bonding to C or H. The density is an input. So fast a quench leaves far more dangling bonds than a real film has, and the composition may really crystallise or unmix. VASP then calculated the cells in r²SCAN+rVV10 at one k-point, without spin. A cell counts as relaxed if no force is over 0.15 eV/Å. A learned potential proposes how the ions follow a strain or a field, and directions in which it slides are pinned. That can leave one cell's modulus a fifth too high. The moduli are Voigt's averages, an upper bound. Neighbours are counted within 0.4 Å of the sum of their covalent radii but not across four-membered rings, and their means are over the atoms other than hydrogen. The mean bond length averages each kind of bond's median, and leaves out bonds to hydrogen. The formation energy is from the elements' crystals and molecules, whose runs had their own cutoff and k-meshes, with no correction. The electrons' responses are plain r²SCAN's. The spectrum is of independent electrons on a finer mesh, with the empty bands raised by HSE06's shift. The index is at 633 nm, from ε∞ in a finite field, with that spectrum's dispersion. A defect's absorption can pull a cell's index below √ε∞.", "check_against_measurements": {"summary": "Against measurements on deposited films, at their measured densities, this method's mean error, and its root-mean-square error in a change, were: Young's modulus 15% high and 31% (9 cases, and 4 with no value); index 31% high and 76% (10 cases, and 7 with no value); dielectric constant κ 4% low and 23% (13 cases, and 1 with no value). Over amorphous materials of all sorts, they were 1% high and 2% for 50 bond lengths, and 1% high and 13% for 53 coordination numbers. The index did no better than predicting no change. No formation energy or thermal conductivity was compared.", "properties": {"Young's modulus": {"bar": "missed, with an error in a change of 31%, against a bar of 22% and 143% for predicting no change", "least_change_taken_as_resolved": "37%"}, "dielectric constant κ": {"bar": "missed, with an error in a change of 23%, against a bar of 15% and 40% for predicting no change", "least_change_taken_as_resolved": "27%"}, "mean bond length": {"bar": "missed, with an error in a change of 2.7% among films, against a bar of 2% and 22% for predicting no change", "least_change_taken_as_resolved": "4%"}, "mean coordination number": {"bar": "missed, with an error in a change of 13% (15% among films), against a bar of 10% and 69% for predicting no change", "least_change_taken_as_resolved": "17%"}}, "failed": {"refractive index": "an error in a change of 76%, against a bar of 3.5% and 18% for predicting no change"}}, "atoms_in_the_cell": {"C": 86, "Si": 14}, "density_g_per_cm3": 2.152, "youngs_modulus_gpa": 218.044, "mean_coordination": 3.22, "mean_bond_length_angstrom": 1.614, "formation_energy_ev_per_atom": 0.632, "pressure_gpa": -8.966, "bulk_modulus_gpa": 134.142, "shear_modulus_gpa": 88.702, "failures": [], "structure_from_the_learned_potential": {"cubic_cell_side_angstrom": 10.324, "positions_angstrom": {"C": [[1.756, 3.881, 6.815], [1.252, 2.89, 2.471], [2.631, 0.987, 8.902], [6.445, 4.282, 7.821], [3.676, 5.319, 10.189], [1.741, 6.911, 0.298], [1.091, 6.142, 7.67], [7.483, 2.789, 3.282], [5.683, 0.529, 2.104], [7.199, 1.785, 7.492], [8.553, 7.477, 1.302], [9.417, 2.013, 6.747], [2.874, 3.284, 4.527], [9.051, 5.772, 7.503], [10.246, 3.435, 2.973], [7.641, 8.125, 2.104], [1.785, 9.154, 1.275], [5.706, 1.35, 0.86], [10.182, 5.827, 4.053], [8.057, 0.452, 0.22], [2.596, 3.316, 3.13], [7.543, 5.064, 1.096], [5.884, 7.164, 4.552], [3.715, 3.496, 2.329], [0.759, 0.24, 5.959], [3.21, 7.837, 7.465], [2.495, 2.14, 5.322], [7.846, 3.617, 0.75], [5.151, 6.187, 5.303], [5.003, 6.267, 6.916], [4.671, 5.926, 0.883], [10.015, 6.725, 7.901], [4.567, 5.118, 4.637], [8.2, 1.174, 6.543], [4.936, 2.456, 0.461], [2.475, 10.156, 1.949], [6.456, 5.632, 7.327], [0.28, 9.287, 1.177], [0.415, 1.633, 6.468], [5.561, 8.834, 7.058], [0.914, 0.109, 4.378], [8.627, 5.959, 1.051], [6.051, 5.487, 1.659], [2.41, 1.984, 9.589], [1.536, 2.522, 6.302], [7.26, 9.862, 8.545], [4.599, 7.694, 7.262], [7.859, 7.722, 7.716], [3.643, 5.473, 7.513], [6.53, 0.857, 8.55], [5.375, 4.121, 8.825], [1.355, 3.453, 1.02], [8.751, 0.724, 1.522], [8.897, 3.33, 7.122], [1.014, 4.741, 0.55], [10.116, 5.715, 0.683], [6.907, 1.323, 10.159], [7.702, 6.333, 7.356], [2.476, 7.977, 0.785], [6.35, 3.132, 3.701], [1.711, 9.523, 6.442], [4.162, 4.907, 8.898], [0.782, 4.733, 7.32], [9.185, 7.871, 8.358], [2.481, 2.794, 0.36], [3.684, 2.935, 1.024], [3.172, 10.227, 8.3], [10.182, 4.644, 3.588], [2.193, 5.594, 0.101], [9.184, 8.649, 9.525], [7.065, 2.847, 10.249], [6.91, 8.762, 7.771], [7.455, 3.209, 7.54], [5.697, 3.255, 9.866], [9.643, 4.506, 7.274], [2.553, 9.204, 7.488], [10.115, 0.135, 1.668], [8.257, 9.761, 9.58], [3.073, 4.469, 6.559], [3.58, 4.296, 5.259], [8.098, 0.294, 5.443], [0.318, 6.939, 0.419], [9.79, 8.148, 0.534], [6.947, 10.262, 4.507], [2.497, 6.569, 7.581], [3.975, 9.532, 4.424]], "Si": [[3.933, 0.937, 5.365], [5.67, 8.893, 5.127], [4.166, 9.735, 2.521], [9.655, 9.638, 5.058], [5.744, 1.344, 3.926], [8.799, 2.648, 2.052], [2.141, 8.958, 4.701], [6.329, 7.042, 2.803], [4.16, 7.595, 1.371], [1.164, 0.918, 2.686], [4.873, 0.226, 7.613], [5.157, 4.42, 2.997], [7.367, 9.962, 2.552], [0.29, 7.379, 4.711]]}}, "structure_relaxed_by_dft": {"cubic_cell_side_angstrom": 10.324, "positions_angstrom": {"C": [[1.753, 3.873, 6.792], [1.224, 2.89, 2.474], [2.602, 0.923, 8.974], [6.433, 4.276, 7.798], [3.707, 5.348, 10.18], [1.763, 6.913, 0.32], [1.081, 6.142, 7.666], [7.389, 2.673, 3.338], [5.706, 0.521, 2.117], [7.23, 1.772, 7.499], [8.588, 7.473, 1.313], [9.428, 2.015, 6.727], [2.889, 3.284, 4.504], [9.043, 5.775, 7.471], [10.199, 3.405, 2.979], [7.678, 8.134, 2.118], [1.8, 9.176, 1.254], [5.688, 1.349, 0.86], [10.224, 5.781, 4.086], [8.064, 0.472, 0.193], [2.556, 3.361, 3.137], [7.566, 5.066, 1.093], [5.951, 7.16, 4.584], [3.68, 3.574, 2.304], [0.762, 0.251, 5.945], [3.181, 7.835, 7.468], [2.522, 2.117, 5.292], [7.845, 3.618, 0.745], [5.142, 6.2, 5.319], [4.987, 6.26, 6.923], [4.732, 6.0, 0.849], [10.013, 6.721, 7.885], [4.517, 5.183, 4.639], [8.223, 1.16, 6.558], [4.947, 2.477, 0.496], [2.481, 10.187, 1.939], [6.443, 5.63, 7.334], [0.292, 9.297, 1.163], [0.427, 1.642, 6.444], [5.528, 8.832, 7.085], [0.875, 0.084, 4.358], [8.664, 5.948, 1.074], [6.077, 5.535, 1.648], [2.347, 1.936, 9.653], [1.545, 2.527, 6.264], [7.23, 9.841, 8.568], [4.572, 7.691, 7.265], [7.845, 7.707, 7.723], [3.619, 5.474, 7.5], [6.522, 0.856, 8.546], [5.354, 4.111, 8.798], [1.338, 3.44, 1.042], [8.739, 0.716, 1.515], [8.895, 3.33, 7.108], [1.04, 4.738, 0.578], [10.147, 5.707, 0.725], [6.894, 1.337, 10.134], [7.694, 6.337, 7.345], [2.5, 8.017, 0.745], [6.307, 3.234, 3.692], [1.725, 9.535, 6.425], [4.149, 4.904, 8.883], [0.775, 4.728, 7.311], [9.184, 7.851, 8.36], [2.454, 2.754, 0.39], [3.693, 2.965, 1.049], [3.131, 10.185, 8.372], [10.15, 4.612, 3.586], [2.227, 5.597, 0.119], [9.19, 8.645, 9.524], [7.056, 2.869, 10.232], [6.883, 8.752, 7.795], [7.451, 3.203, 7.52], [5.691, 3.275, 9.86], [9.646, 4.502, 7.259], [2.522, 9.193, 7.491], [10.114, 0.142, 1.652], [8.26, 9.759, 9.577], [3.08, 4.441, 6.558], [3.584, 4.295, 5.268], [8.124, 0.212, 5.499], [0.346, 6.938, 0.447], [9.807, 8.144, 0.535], [6.958, 10.216, 4.56], [2.477, 6.565, 7.592], [3.97, 9.526, 4.408]], "Si": [[3.969, 0.939, 5.358], [5.661, 8.888, 5.144], [4.174, 9.745, 2.513], [9.68, 9.588, 5.085], [5.863, 1.361, 3.891], [8.736, 2.616, 2.068], [2.13, 8.975, 4.677], [6.398, 7.021, 2.842], [4.224, 7.697, 1.23], [1.16, 0.925, 2.7], [4.831, 0.213, 7.643], [5.122, 4.503, 2.991], [7.385, 9.956, 2.579], [0.311, 7.397, 4.55]]}}, "run_times": ["melt and quenches on learned NEPs in LAMMPS, and an anneal on PET-MAD-S 1.6, 6 runs (100 atoms): 5,088 to 7,277 s each on 4 vCPUs (AMD EPYC).", "r²SCAN+rVV10 relaxation in VASP, 5 runs (100 atoms): 422 to 776 s each on 16 vCPUs (AMD EPYC, Intel Xeon).", "a step, with no result, 3 runs: 52 to 3,837 s each on 16 vCPUs (AMD EPYC).", "r²SCAN+rVV10 elastic constants in VASP, 5 runs (100 atoms): 799 to 1,055 s each on 16 vCPUs (AMD EPYC).", "HSE06 levels in VASP, 3 runs (100 atoms): 81 to 161 s each on 16 vCPUs (AMD EPYC).", "r²SCAN optical spectrum in VASP, 3 runs (100 atoms): 358 to 431 s each on 16 vCPUs (AMD EPYC)."]}